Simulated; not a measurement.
{"formula": "Y3Pt2Au", "space_group": "P4/mmm", "property": "electric field gradients and quadrupole couplings", "method": {"name": "r²SCAN", "program": "dft", "known_error": "These runs use's own PAW data, which differ from the ground state's."}, "notes": ["The gradients are for atoms at rest. Vzz is the tensor's principal value of largest size. A coupling is the size of eQVzz/h, for the isotope's tabulated quadrupole moment Q (Stone, IAEA, INDC(NDS)-0833, 2021). A site's number counts its element's sites in the structure's order.", "Spin–orbit coupling is left out, which can move the gradients at and beside Pt and Au. In our tests it moved some heavy elements' by next to nothing, and Bi's in Bi₂Se₃ by over half.", "We haven't compared a gradient at Pt with measurement, so the known error doesn't cover it."], "caution": "Some of these results are doubtful; see the notes after them.", "structure": {"cell": {"a": 3.508, "c": 10.608}, "sites": [["Y", "1a", 0, 0, 0], ["Y", "2g", 0, 0, 0.324], ["Pt", "2h", 0.5, 0.5, 0.1636], ["Au", "1d", 0.5, 0.5, 0.5]], "relaxed_in": "r²SCAN", "starting_structure": "a calculated one from the Alexandria database"}, "values": {"sites": {"Y1": {"Vzz_1e21_V_per_m2": 1.1, "asymmetry": 0.0}, "Y2": {"Vzz_1e21_V_per_m2": -0.37, "asymmetry": 0.0}, "Pt": {"Vzz_1e21_V_per_m2": -2.35, "asymmetry": 0.0}, "Au": {"Vzz_1e21_V_per_m2": 3.61, "asymmetry": 0.0, "Vzz_axis": "along c", "isotope": "197Au", "quadrupole_coupling_size_MHz": 47.8, "highest_NQR_line_MHz": 23.9}}}, "ground_state": {"method": "r²SCAN", "program": "dft", "energy_above_hull_meV_per_atom": 67, "magnetic_order": "none"}, "notes_on_the_results": {"notes": ["At Au, a coarser mesh of k-points changes the gradient by 12%.", "By Löwdin's projections in the DFT code, Au's d orbitals hold 9.61 electrons, and dxy + dx²−y² − (dxz + dyz)/2 − dz² is 0.00, with z along the axis of Vzz. These counts move charge from anions to cations, so they compare only between sites with like neighbours, and to about 0.03 electron. A positive imbalance makes Vzz more positive, but uneven p orbitals, which aren't counted, often outweigh it.", "The gradient at Pt is what is left of large parts that cancel.", "The gradient at Au is less sure than the known error says. Those of linear gold(I) were 11 to 38% too small, and those of square-planar gold(III) up to 1.9 mm/s off, most of all where the measured one is near zero.", "At Y1, Y2 and Pt, a coarser mesh of k-points may change the gradient by up to a quarter, or by 0.04 × 10²¹ V/m² where it is small."]}, "run_times": {"this_property": ["r²SCAN single point with electric field gradients (6 atoms, 3,240 k-points): 50 s on 4 vCPUs (Intel Xeon).", "r²SCAN single point with electric field gradients on a coarser k-mesh as a check (6 atoms, 1,352 k-points): 56 s on 4 vCPUs (Intel Xeon).", "r²SCAN single point (6 atoms, 726 k-points): 16 s on 4 vCPUs (Intel Xeon).", "Together these used 8.1 vCPU-minutes."]}}